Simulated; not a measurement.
{"formula": "Cr3C2", "space_group": "Pnma", "property": "relaxed structure and ground state", "method": {"name": "PBE0", "program": "dft", "in_general": "The crystal is relaxed with density functional theory in a plane-wave PAW code, using PBE0, a hybrid functional with a quarter of exact exchange, with spin. DFT starts from a learned potential's guess (PET-MAD or PET-OMat) where that lies near the starting structure, and from the starting structure too where the guess goes far. A few collinear magnetic orders are tried wherever a moment survives, and the relaxation keeps the starting symmetry unless such an order lowers it. All this is at 0 K, for perfectly ordered crystals, without zero-point energy, spin–orbit coupling, a Hubbard U or long-range dispersion forces. Here r²SCAN relaxes each crystal first and searches its magnetic orders. PBE0 then relaxes it again on a coarser k-mesh, and its energy is corrected to the usual mesh by the change that r²SCAN shows between the two. In HSE06, where we tested it, that leaves an error of about 2 meV per atom in an insulator, and up to 20 in a metal. Where both functionals give a crystal no moments and a gap of over 0.15 eV, and r²SCAN shows that the coarser mesh displaces its structure, that is corrected in the same way.", "caveats": ["In a magnetic alloy or element, PBE0 has several states of the d orbitals, and one of lower symmetry may lie below this one. In our tests in HSE06 one did in four of eight such metals, by 0.04 to 0.21 eV per atom."]}, "notes": ["In a magnetic alloy or element, PBE0 has several states of the d orbitals, and one of lower symmetry may lie below this one. In our tests in HSE06 one did in four of eight such metals, by 0.04 to 0.21 eV per atom.", "PBE0 began from r²SCAN's result, and ran on a coarser k-mesh. Its energy is corrected to the usual mesh by the change that r²SCAN shows between the two, which in a metal leaves it uncertain by 5 to 20 meV per atom."], "values": {"volume_Å3_per_atom": 9.18, "density_g_per_cm3": 6.51, "formation_energy_eV_per_atom": 0.299, "band_gap_eV": 0.0, "magnetic_order": "antiferromagnetic", "net_spin_moment_μB_per_formula_unit": 0.0, "largest_atomic_spin_moment_μB": 2.36}, "structure": {"cell": {"a": 5.641, "b": 2.779, "c": 11.714}, "sites": [["Cr", "4c", 0.0406, 0.25, 0.0968], ["Cr", "4c", 0.165, 0.25, 0.7285], ["Cr", "4c", 0.3638, 0.25, 0.9286], ["C", "4c", 0.1084, 0.25, 0.2953], ["C", "4c", 0.2208, 0.25, 0.5468]], "relaxed_in": "PBE0", "starting_structure": "a measured one from the Crystallography Open Database", "before_relaxation": {"space_group": "Pnma", "cell": {"a": 5.533, "b": 2.829, "c": 11.472}, "sites": [["Cr", "4c", 0.0163, 0.25, 0.0983], ["Cr", "4c", 0.1808, 0.25, 0.7265], ["Cr", "4c", 0.3691, 0.25, 0.9313], ["C", "4c", 0.0993, 0.25, 0.2939], ["C", "4c", 0.2404, 0.25, 0.5469]]}}, "measured": ["Measured at an unlisted temperature: a = 5.533 Å, b = 2.829 Å and c = 11.472 Å (Acta Chemica Scandinavica, 1969; COD 9009906). The relaxed volume is 2.3% larger. In the measured cell, the relaxed fractional coordinates put every atom within 0.14 Å of its measured place."], "notes_on_the_results": {"notes": ["Relaxed Cr₃C₂: space group Pnma, 20 atoms in the primitive cell, 9.18 Å³ per atom, 6.51 g/cm³", "Neighbours: Cr1 has 5 C (2 at 2.02 and 3 at 2.36 to 2.75 Å, the nearest two 87° apart) and 11 Cr at 2.66 to 2.78 Å. Cr2 has 5 C (2 at 2.04, 2 at 2.09 and 1 at 2.15 Å) and 10 Cr at 2.51 to 2.87 Å. Cr3 has 5 C (2 at 2.02, 1 at 2.03 and 2 at 2.10 Å) and 9 Cr at 2.51 to 2.78 Å. C1 has 7 Cr (6 at 2.04 to 2.10 and 1 at 2.36 Å). C2 has 7 Cr (6 at 2.02 to 2.15 and 1 at 2.47 Å).", "Formation energy: 0.299 eV per atom, from antiferromagnetic bcc Cr (space group Im-3m) and graphite (space group P6_3/mmc).", "Magnetism: antiferromagnetic, with no net moment. Spins are parallel out to 2.60 Å, and opposed in all of the Cr1–Cr2 pairs at 2.66 Å and in all of the Cr3–Cr3 pairs at 2.66 Å. The spins form alternating (010) layers, 1.4 Å apart. The moments within atomic spheres, whose radii are about 0.4 of each atom's shortest bond and so grow with it, are Cr1 ±2.36, Cr2 ±1.35, Cr3 ±1.43, C1 ±0.21, C2 ±0.16 μB. This order is the lowest that a search in r²SCAN found from 76 collinear starts. In r²SCAN itself, the best order with opposed spins lies 50 meV per Cr below parallel spins.", "r²SCAN had relaxed the crystal to 8.91 Å³ per atom.", "Band gap (PBE0): none, so it is a metal."]}, "run_times": {"this_calculation": ["r²SCAN single point, 2 runs (20 atoms): 35 s (200 k-points, light settings) and 2.5 min (48 k-points, spin-polarised) on 4 vCPUs.", "r²SCAN single point, 83 runs: from 13 s (20 atoms, 135 k-points, spin-polarised) to 10 min (40 atoms, 100 k-points, spin-polarised, light settings) on 16 vCPUs, summing to 3.0 h.", "r²SCAN relaxation, 5 runs (20 atoms): from 72 s (252 k-points, 7 steps) to 18 min (200 k-points, spin-polarised, 12 steps) on 16 vCPUs, summing to 38 min.", "r²SCAN relaxation, with its SCF unconverged (20 atoms, 200 k-points, spin-polarised, 2 steps): 4.7 min on 16 vCPUs (AMD EPYC).", "PBE0 single point, 4 runs (20 atoms, 135 k-points, spin-polarised): 18 to 51 min each on 32 vCPUs (Intel Xeon), summing to 2.2 h.", "PBE0 single point (20 atoms, 135 k-points): 4.2 min on 16 vCPUs (AMD EPYC).", "PBE0 relaxation, 2 runs (20 atoms, 135 k-points, spin-polarised): 43 min (7 steps) and 2.2 h (16 steps) on 32 vCPUs.", "Together these used 224 vCPU-hours."]}}